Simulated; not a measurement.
{"formula": "ZrPd5Sb", "space_group": "P4/mmm", "property": "Mössbauer parameters", "of": {"nucleus": "121Sb"}, "method": {"name": "r²SCAN", "program": "dft", "known_error": "In our tests its isomer shifts missed 16 measured ones by 0.5 mm/s on average, and its quadrupole couplings missed 83 measured ones of various elements, three of them Sb's, by 10% in the median."}, "notes": ["The parameters are for atoms at rest. Velocities are for the γ ray of 37.13 keV. The coupling is eQVzz, for the ground level's tabulated quadrupole moment Q of −543 mb (Stone, IAEA, INDC(NDS)-0833, 2021).", "The isomer shift is against InSb, from the density at the nucleus by a straight line that is fitted to the measured shifts of 16 sites. In our tests that line put InSb itself at +0.47 mm/s, and not at zero. How well it ranks similar crystals hasn't been tested.", "Spin–orbit coupling is left out, which can move the gradients at and beside Sb. In our tests it moved some heavy elements' by next to nothing, and Bi's in Bi₂Se₃ by over half."], "values": {"sites": {"Sb": {"isomer_shift_mm_per_s": 1.13, "quadrupole_coupling_mm_per_s": -1.24, "Vzz_1e21_V_per_m2": 2.82, "asymmetry": 0, "Vzz_axis": "along c"}}}, "structure": {"cell": {"a": 4.036, "c": 7.515}, "sites": [["Zr", "1a", 0, 0, 0], ["Pd", "1c", 0.5, 0.5, 0], ["Pd", "4i", 0, 0.5, 0.2617], ["Sb", "1d", 0.5, 0.5, 0.5]], "relaxed_in": "r²SCAN", "starting_structure": "a calculated one from the Alexandria database"}, "ground_state": {"method": "r²SCAN", "program": "dft", "energy_above_hull_meV_per_atom": 29, "magnetic_order": "none"}, "notes_on_the_results": {"notes": ["By Löwdin's projections, Sb's valence shell holds 1.60 s and 3.46 p electrons, of which the p orbital along the axis of Vzz holds 1.11 electrons, and the two across it 1.17 each on average. These counts move charge from anions to cations, so they compare only between sites with like neighbours, and to about 0.03 electron. In our tests an imbalance of under 0.2 electron followed the gradient poorly. In a few test crystals an s electron was worth about −19 mm/s of shift, and a p electron +1."]}, "run_times": {"this_property": ["r²SCAN single point with electric field gradients (7 atoms, 3,150 k-points): 13 s on 16 vCPUs (AMD EPYC).", "r²SCAN single point with electric field gradients (7 atoms, 1,452 k-points): 24 s on 4 vCPUs (AMD EPYC).", "r²SCAN single point (7 atoms, 720 k-points): 21 s on 4 vCPUs (AMD EPYC).", "Together these used 6.5 vCPU-minutes."]}}